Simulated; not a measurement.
{"formula": "AgVP2Se6", "space_group": "P1", "property": "barrier to an ion's migration", "of": {"ion": "Ag", "charge": 1, "mechanism": "vacancy", "path": "the easiest"}, "method": {"name": "a search for hops in the learned potential PET-OMat, which gave no path to be calculated in r²SCAN+rVV10", "program": "UPET 0.3.1 and ASE 3.30", "known_error": "For vacancies of singly charged cations in eleven crystals in our tests, plain r²SCAN missed measured barriers by 0.1 eV on average, and at worst by 0.3 eV; none of those tests was on a magnet."}, "notes": ["Every barrier, place, length and energy here, but the perfect crystal's, comes from structures that the learned potential relaxed and DFT didn't.", "Within one search, any second potential only recalculates the energies, with no atom moved, and its figures aren't given here.", "The remaining notes are on the crystal's structure and ground state.", "Without a U, the gap in r²SCAN+rVV10 of a compound with moments on an open d shell can be several times too narrow.", "r²SCAN+rVV10 can choose the wrong magnetic order, or give one to a crystal that really has none."], "caution": "The crystal's structure or ground state is in some doubt; see the notes after the results.", "structure": {"cell": {"a": 6.313, "b": 6.318, "c": 7.022, "alpha": 81.91, "beta": 73.29, "gamma": 60.95}, "sites": [["Ag", "1a", 0, 0, 0], ["V", "1a", 0.6994, 0.7005, 0.9998], ["P", "1a", 0.3044, 0.3454, 0.1645], ["P", "1a", 0.3992, 0.3553, 0.8364], ["Se", "1a", 0.08, 0.3854, 0.7493], ["Se", "1a", 0.3068, 0.9992, 0.2553], ["Se", "1a", 0.4654, 0.6709, 0.7554], ["Se", "1a", 0.5928, 0.3883, 0.2455], ["Se", "1a", 0.7404, 0.0046, 0.7371], ["Se", "1a", 0.9214, 0.657, 0.2596]], "relaxed_in": "r²SCAN+rVV10", "starting_structure": "a measured one from the Crystallography Open Database"}, "values": {"barrier_eV": null}, "ground_state": {"method": "r²SCAN+rVV10", "program": "dft", "energy_above_hull_meV_per_atom": 0, "magnetic_order": "ferromagnetic", "kind_of_order_is_decided_in_this_method": false}, "notes_on_the_results": {"notes": ["No barrier is given, since Ag's sites don't join up through the crystal by hops of up to 6.3 Å, the longest that the search follows in so small a supercell.", "The search ran in the learned potential PET-OMat, in a supercell of 80 atoms that repeats every 8.8 Å, with the crystal's lattice held. The vacancy's forms were then relaxed again in a cell of 320 atoms (19.3 Å), whose energies are given. The potential has no notion of charge.", "The vacancy is lowest on a single site. It is as low on a single site.", "The remaining notes are on the crystal's structure and ground state.", "The crystal's relaxation began in space group C2 with 10 atoms in the primitive cell, and didn't keep that symmetry.", "The magnetic order is undecided, since an order that lay near or below parallel spins in rougher runs has no final run on this structure."]}, "run_times": {"this_property": ["The learned potential PET-OMat, relaxations and nudged elastic bands for a vacancy's hops, then single points of the smaller cell in MACE-MPA-0 (79 atoms, minima and saddles relaxed again with 319 atoms): 29 s on 16 vCPUs (Intel Xeon)."]}}